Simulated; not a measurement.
{"material": "amorphous Ga₂O₃ on InP", "family": "amorphous insulators on silicon, germanium and other cubic channels", "design": {"channel": "InP", "host": "Ga", "guest": null, "share": 0.4, "nitrogen": 0}, "what": "one periodic stack of amorphous Ga₂O₃ and InP(001), with two interfaces", "formula": "Ga68In48O114P40", "method": "A stack is periodic, with two abrupt interfaces on InP(001), and has no native oxide, interlayer, hydrogen or fixed charge. Both of the channel's faces end in In. The insulator has just enough extra anions to take the electrons of the faces' cut bonds. The insulator was melted and quenched between the faces by the learned potential PET-MAD, with every mass set to 25 u, under restraints that keep the channel whole, its back bonds free of anions, the anions apart and the film unpolarised. Then r²SCAN relaxed it for up to about eight steps at one k-point, with the channel's inner planes held, and lined up the two sides by the potentials at their atoms. The insulator's edges are medians over 6 cells of the glass alone, which PET-MAD quenched and r²SCAN relaxed. They are from PBE0 with 1/ε∞ of exact exchange, in one snapshot of PET-MAD's zero-point and 300 K vibrations. The channel's edges are HSE06's at r²SCAN's lattice, with the valence edge raised as spin–orbit coupling raises r²SCAN's. The code is our DFT code, but for the channel's lattice and spin–orbit shift and the glass's ε∞, which are VASP's.", "check_against_measurements": {"summary": "This method failed its check, against internal photoemission from one group on 12 channels and photoemission from seven groups on silicon. Between channels, a change in the insulator's conduction edge over the channel's valence edge was 0.68 eV off (root mean square), where 0.5 was allowed and predicting no change gives 0.70. A change of insulator was 0.69 eV off for electrons, against 0.64, and 0.87 for holes, against 0.92. Without silica, both were about twice as far off as predicting no change. Against internal photoemission, the conduction edges of insulators other than silica lay 0.5 eV too low on silicon, on average, and 0.5 eV too high on germanium. Barriers for holes were 0.7 eV too high on average, and Al₂O₃'s and HfO₂'s on silicon 0.9 to 2.3 eV too high. Nine of the alloy channels weren't compared, SiGe among them. The channel's gap, which the barrier for electrons subtracts, is unchecked, as are the density, the permittivity and the bonds.", "properties": {}}, "caveats": ["The potential feels no long-range field, and it sets where the ions near the interface end up, and so the interface's dipole. Melting eight pairs again in r²SCAN moved their mean barriers by up to 0.7 eV, and the standard errors leave that out.", "A stack has a gap if r²SCAN gives it over 0.3 eV at its one k-point. The others are averaged in, and the mean is unsound if they are the majority.", "By our own rule, a cell is partly crystallised if its cations' strongest Bragg peak is over half a perfect crystal's. Glassy ones have 0.15 to 0.4 of it, and some lie between.", "The hybrid's gaps of these glasses can miss those of real films by about 2 eV either way. Silica's is 9.9 eV against a measured 8.9 (Afanas'ev and Stesmans, 2000)."], "this_stack": {"electron_barrier_ev": 0.579, "hole_barrier_ev": 2.778, "r2scan_gap_at_one_k_point_ev": 1.422}, "mean_of_all_stacks": {"electron_barrier_ev": 0.389, "hole_barrier_ev": 2.968, "percent_with_a_gap": 100.0}, "partly_crystallised": false, "strongest_bragg_peak_of_the_cations": 0.203, "mean_atom_of_the_channel_faces": {"bonds_to_insulator_anions": 2.625, "bonds_to_insulator_cations": 0.562, "bonds_along_the_face": 0.0, "share_with_under_four_bonds": 0.0}, "largest_force_left_ev_angstrom": 0.03, "quench_ps": 15.0, "structure_from_learned_potential": {"lattice_angstrom": [[11.81, 0.0, 0.0], [0.0, 11.81, 0.0], [0.0, 0.0, 32.634]], "sites_fractional": [["In", 0.0051, 0.987, 0.4641], ["In", 0.2762, 0.2905, 0.4503], ["In", 0.0084, 0.5114, 0.4565], ["In", 0.2671, 0.7609, 0.4491], ["In", 0.4914, 0.9888, 0.4567], ["In", 0.7849, 0.2865, 0.4449], ["In", 0.5444, 0.4932, 0.4622], ["In", 0.7678, 0.7646, 0.441], ["P", 0.1251, 0.3817, 0.4074], ["P", 0.3804, 0.1309, 0.4106], ["P", 0.1296, 0.8835, 0.4068], ["P", 0.3955, 0.6209, 0.4135], ["P", 0.6343, 0.3816, 0.4041], ["P", 0.8914, 0.1231, 0.4111], ["P", 0.6207, 0.8836, 0.4048], ["P", 0.8881, 0.6242, 0.403], ["In", 0.0057, 0.2508, 0.3624], ["In", 0.2548, 0.0069, 0.3632], ["In", 0.0089, 0.7585, 0.3614], ["In", 0.2577, 0.5074, 0.3642], ["In", 0.5023, 0.2509, 0.3626], ["In", 0.7569, 0.0092, 0.3629], ["In", 0.4987, 0.7493, 0.3622], ["In", 0.7573, 0.5069, 0.3598], ["P", 0.125, 0.125, 0.3166], ["P", 0.375, 0.375, 0.3166], ["P", 0.125, 0.625, 0.3166], ["P", 0.375, 0.875, 0.3166], ["P", 0.625, 0.125, 0.3166], ["P", 0.875, 0.375, 0.3166], ["P", 0.625, 0.625, 0.3166], ["P", 0.875, 0.875, 0.3166], ["In", 0.0, 0.0, 0.2714], ["In", 0.25, 0.25, 0.2714], ["In", 0.0, 0.5, 0.2714], ["In", 0.25, 0.75, 0.2714], ["In", 0.5, 0.0, 0.2714], ["In", 0.75, 0.25, 0.2714], ["In", 0.5, 0.5, 0.2714], ["In", 0.75, 0.75, 0.2714], ["P", 0.125, 0.375, 0.2262], ["P", 0.375, 0.125, 0.2262], ["P", 0.125, 0.875, 0.2262], ["P", 0.375, 0.625, 0.2262], ["P", 0.625, 0.375, 0.2262], ["P", 0.875, 0.125, 0.2262], ["P", 0.625, 0.875, 0.2262], ["P", 0.875, 0.625, 0.2262], ["In", 0.0, 0.25, 0.1809], ["In", 0.25, 0.0, 0.1809], ["In", 0.0, 0.75, 0.1809], ["In", 0.25, 0.5, 0.1809], ["In", 0.5, 0.25, 0.1809], ["In", 0.75, 0.0, 0.1809], ["In", 0.5, 0.75, 0.1809], ["In", 0.75, 0.5, 0.1809], ["P", 0.125, 0.125, 0.1357], ["P", 0.375, 0.375, 0.1357], ["P", 0.125, 0.625, 0.1357], ["P", 0.375, 0.875, 0.1357], ["P", 0.625, 0.125, 0.1357], ["P", 0.875, 0.375, 0.1357], ["P", 0.625, 0.625, 0.1357], ["P", 0.875, 0.875, 0.1357], ["In", 0.9952, 0.0017, 0.0866], ["In", 0.2517, 0.2488, 0.0908], ["In", 0.9976, 0.4995, 0.0894], ["In", 0.2512, 0.7498, 0.0912], ["In", 0.5064, 0.9981, 0.0899], ["In", 0.7585, 0.2439, 0.0872], ["In", 0.4995, 0.5054, 0.0918], ["In", 0.7535, 0.7514, 0.0881], ["P", 0.1227, 0.3686, 0.0464], ["P", 0.3907, 0.1359, 0.046], ["P", 0.1179, 0.8616, 0.0463], ["P", 0.3967, 0.6466, 0.0473], ["P", 0.6425, 0.3947, 0.046], ["P", 0.8842, 0.1347, 0.0333], ["P", 0.6398, 0.8885, 0.0437], ["P", 0.8944, 0.6358, 0.0414], ["In", 0.0352, 0.2558, 0.9849], ["In", 0.2516, 0.0002, 0.0138], ["In", 0.0393, 0.7276, 0.9851], ["In", 0.2639, 0.5085, 0.0176], ["In", 0.4994, 0.2933, 0.0055], ["In", 0.7759, 0.9908, 0.9866], ["In", 0.5111, 0.7887, 0.9921], ["In", 0.7441, 0.5405, 0.9997], ["O", 0.0219, 0.3773, 0.5396], ["O", 0.9087, 0.4281, 0.8676], ["O", 0.792, 0.7887, 0.8879], ["Ga", 0.4367, 0.8472, 0.8516], ["O", 0.2604, 0.839, 0.5777], ["O", 0.1671, 0.5972, 0.9738], ["Ga", 0.0325, 0.7421, 0.6949], ["O", 0.729, 0.5884, 0.7327], ["Ga", 0.8457, 0.86, 0.5205], ["Ga", 0.2018, 0.7183, 0.6089], ["Ga", 0.5187, 0.2682, 0.7559], ["O", 0.2069, 0.6668, 0.8105], ["Ga", 0.1429, 0.2001, 0.7095], ["O", 0.3568, 0.8954, 0.48], ["O", 0.2551, 0.7382, 0.6631], ["O", 0.5712, 0.7572, 0.6258], ["Ga", 0.8201, 0.1285, 0.6053], ["O", 0.5167, 0.0949, 0.8839], ["Ga", 0.2646, 0.7899, 0.7824], ["O", 0.4885, 0.9621, 0.5911], ["O", 0.6606, 0.6763, 0.972], ["Ga", 0.5583, 0.6107, 0.8283], ["Ga", 0.535, 0.2387, 0.8626], ["O", 0.1166, 0.1763, 0.5853], ["O", 0.1171, 0.6302, 0.5706], ["O", 0.7625, 0.7203, 0.5534], ["Ga", 0.2504, 0.9114, 0.5234], ["Ga", 0.889, 0.1283, 0.6957], ["O", 0.6369, 0.9051, 0.9499], ["O", 0.806, 0.3119, 0.7917], ["O", 0.9241, 0.0247, 0.7799], ["Ga", 0.2034, 0.1424, 0.5386], ["Ga", 0.3277, 0.9624, 0.6047], ["O", 0.632, 0.363, 0.7337], ["O", 0.7014, 0.0798, 0.5733], ["O", 0.01, 0.4252, 0.9516], ["Ga", 0.128, 0.2283, 0.8994], ["O", 0.3098, 0.0016, 0.7299], ["Ga", 0.4065, 0.6218, 0.8991], ["O", 0.1998, 0.3247, 0.9355], ["Ga", 0.3999, 0.0903, 0.6933], ["O", 0.4744, 0.574, 0.6971], ["Ga", 0.3652, 0.3572, 0.9308], ["O", 0.2879, 0.1982, 0.6854], ["Ga", 0.8671, 0.3449, 0.5318], ["Ga", 0.7167, 0.6867, 0.6101], ["O", 0.5177, 0.1301, 0.7303], ["O", 0.485, 0.2704, 0.8109], ["Ga", 0.6239, 0.7415, 0.5212], ["O", 0.2801, 0.2564, 0.514], ["Ga", 0.2567, 0.0257, 0.7824], ["O", 0.6986, 0.8593, 0.4966], ["O", 0.8693, 0.7364, 0.705], ["O", 0.1254, 0.1105, 0.7555], ["O", 0.7255, 0.9806, 0.8229], ["Ga", 0.1404, 0.4924, 0.5414], ["O", 0.2483, 0.4981, 0.6625], ["O", 0.0527, 0.7089, 0.7554], ["O", 0.5126, 0.529, 0.7828], ["O", 0.2664, 0.7115, 0.8966], ["O", 0.1348, 0.9028, 0.7882], ["O", 0.8005, 0.8164, 0.631], ["Ga", 0.7667, 0.9872, 0.7696], ["O", 0.3604, 0.8962, 0.9813], ["Ga", 0.3012, 0.2825, 0.8309], ["Ga", 0.8086, 0.3231, 0.8476], ["O", 0.4373, 0.7255, 0.9396], ["O", 0.3581, 0.3804, 0.9883], ["O", 0.153, 0.3546, 0.7093], ["O", 0.1649, 0.7908, 0.5008], ["O", 0.7772, 0.1679, 0.6586], ["Ga", 0.3127, 0.3587, 0.6896], ["O", 0.7558, 0.0681, 0.9184], ["O", 0.2044, 0.0914, 0.9016], ["Ga", 0.802, 0.5843, 0.5216], ["O", 0.3216, 0.4974, 0.9136], ["Ga", 0.7248, 0.8301, 0.8379], ["Ga", 0.0585, 0.3213, 0.591], ["Ga", 0.9419, 0.8516, 0.6099], ["O", 0.2877, 0.4282, 0.8175], ["O", 0.927, 0.2399, 0.7348], ["O", 0.7636, 0.476, 0.9382], ["O", 0.6611, 0.963, 0.67], ["O", 0.5254, 0.1495, 0.6535], ["Ga", 0.7372, 0.7795, 0.9416], ["Ga", 0.5843, 0.5205, 0.7299], ["Ga", 0.6308, 0.4342, 0.9119], ["O", 0.8606, 0.7923, 0.7993], ["O", 0.0362, 0.1526, 0.6715], ["O", 0.8717, 0.0158, 0.5136], ["Ga", 0.3031, 0.824, 0.9347], ["O", 0.5883, 0.3915, 0.5139], ["O", 0.4415, 0.4384, 0.5686], ["Ga", 0.4301, 0.3329, 0.5269], ["O", 0.3522, 0.8992, 0.8076], ["O", 0.7441, 0.1167, 0.7359], ["Ga", 0.8169, 0.4018, 0.6272], ["Ga", 0.0588, 0.4255, 0.8412], ["O", 0.8748, 0.2719, 0.5895], ["O", 0.3957, 0.356, 0.7384], ["O", 0.4045, 0.9434, 0.6628], ["O", 0.9908, 0.1892, 0.9234], ["O", 0.889, 0.1844, 0.846], ["Ga", 0.9447, 0.8083, 0.9027], ["O", 0.9392, 0.0155, 0.6112], ["O", 0.6789, 0.6233, 0.4848], ["O", 0.3773, 0.2579, 0.8829], ["Ga", 0.0391, 0.9778, 0.742], ["Ga", 0.5209, 0.2785, 0.6218], ["Ga", 0.2672, 0.8798, 0.6931], ["Ga", 0.7908, 0.3355, 0.7349], ["Ga", 0.1577, 0.4846, 0.9334], ["O", 0.9817, 0.9672, 0.8985], ["O", 0.4342, 0.6912, 0.8459], ["Ga", 0.7877, 0.8715, 0.6865], ["O", 0.8722, 0.8482, 0.9627], ["O", 0.5292, 0.3398, 0.9392], ["O", 0.7146, 0.8629, 0.7397], ["O", 0.5853, 0.8661, 0.8675], ["Ga", 0.626, 0.9891, 0.9001], ["O", 0.1231, 0.0877, 0.9809], ["O", 0.7981, 0.5687, 0.6355], ["O", 0.1565, 0.5428, 0.4899], ["O", 0.4097, 0.3665, 0.6444], ["Ga", 0.1267, 0.5767, 0.7691], ["O", 0.4844, 0.2222, 0.5687], ["Ga", 0.7668, 0.7236, 0.7599], ["Ga", 0.331, 0.6344, 0.6976], ["O", 0.3397, 0.6238, 0.6016], ["O", 0.7856, 0.4637, 0.5567], ["Ga", 0.4763, 0.6781, 0.5866], ["O", 0.9063, 0.9728, 0.7012], ["O", 0.5809, 0.0696, 0.5051], ["Ga", 0.0146, 0.7955, 0.8015], ["O", 0.0492, 0.7681, 0.6364], ["O", 0.3031, 0.1236, 0.8238], ["Ga", 0.9137, 0.5062, 0.919], ["Ga", 0.0937, 0.4599, 0.6722], ["Ga", 0.083, 0.07, 0.6266], ["O", 0.1346, 0.2883, 0.848], ["O", 0.0135, 0.5777, 0.694], ["O", 0.5544, 0.5404, 0.8809], ["O", 0.2031, 0.4057, 0.5827], ["O", 0.6569, 0.3578, 0.6129], ["Ga", 0.349, 0.0765, 0.8784], ["O", 0.2609, 0.5514, 0.7417], ["O", 0.9511, 0.6607, 0.9302], ["O", 0.8675, 0.4168, 0.4775], ["Ga", 0.8482, 0.5756, 0.6898], ["O", 0.0338, 0.4744, 0.7907], ["O", 0.1091, 0.8801, 0.7061], ["O", 0.6699, 0.7026, 0.8088], ["Ga", 0.6431, 0.1106, 0.6904], ["O", 0.1045, 0.529, 0.881], ["O", 0.6691, 0.3199, 0.8727], ["O", 0.9973, 0.405, 0.6325], ["O", 0.7801, 0.2332, 0.5061], ["O", 0.9675, 0.827, 0.555], ["Ga", 0.1038, 0.0023, 0.9336], ["O", 0.9447, 0.6201, 0.5062], ["O", 0.3137, 0.0403, 0.5541], ["O", 0.8268, 0.413, 0.6879], ["Ga", 0.6147, 0.4438, 0.5663], ["Ga", 0.1557, 0.6696, 0.8639], ["O", 0.4011, 0.3928, 0.474], ["O", 0.3263, 0.7689, 0.7326], ["Ga", 0.0541, 0.7147, 0.5281], ["Ga", 0.5471, 0.9043, 0.6395], ["O", 0.0337, 0.7644, 0.8568], ["O", 0.4809, 0.7425, 0.536], ["O", 0.3606, 0.9253, 0.8926], ["Ga", 0.3311, 0.4669, 0.6091], ["O", 0.1379, 0.0298, 0.5058], ["O", 0.1396, 0.8521, 0.9442], ["Ga", 0.9061, 0.1795, 0.7876], ["Ga", 0.5384, 0.0797, 0.5606], ["O", 0.209, 0.9935, 0.6403], ["Ga", 0.8908, 0.0951, 0.893], ["Ga", 0.3654, 0.4759, 0.774], ["O", 0.9164, 0.8306, 0.4699], ["Ga", 0.7374, 0.0883, 0.5169], ["O", 0.6072, 0.5903, 0.5833]]}, "structure_after_r2scan": {"lattice_angstrom": [[11.81, 0.0, 0.0], [0.0, 11.81, 0.0], [0.0, 0.0, 32.634]], "sites_fractional": [["In", 0.0011, 0.9904, 0.4599], ["In", 0.2662, 0.279, 0.4508], ["In", 0.9893, 0.5041, 0.4567], ["In", 0.2582, 0.7587, 0.4487], ["In", 0.4783, 0.9808, 0.4566], ["In", 0.7722, 0.2774, 0.4453], ["In", 0.5298, 0.4863, 0.4643], ["In", 0.7612, 0.7541, 0.4432], ["P", 0.1188, 0.3797, 0.4092], ["P", 0.3754, 0.1266, 0.4106], ["P", 0.1267, 0.8816, 0.4057], ["P", 0.3885, 0.6175, 0.4146], ["P", 0.6247, 0.3791, 0.4054], ["P", 0.8852, 0.1228, 0.4101], ["P", 0.6163, 0.8784, 0.407], ["P", 0.8814, 0.6202, 0.4026], ["In", 0.003, 0.2499, 0.3622], ["In", 0.2526, 0.0035, 0.3622], ["In", 0.0048, 0.7548, 0.3615], ["In", 0.2537, 0.5036, 0.3649], ["In", 0.4988, 0.2477, 0.3626], ["In", 0.7515, 0.0031, 0.3633], ["In", 0.4954, 0.7458, 0.3629], ["In", 0.7507, 0.5006, 0.3601], ["P", 0.125, 0.125, 0.3166], ["P", 0.375, 0.375, 0.3166], ["P", 0.125, 0.625, 0.3166], ["P", 0.375, 0.875, 0.3166], ["P", 0.625, 0.125, 0.3166], ["P", 0.875, 0.375, 0.3166], ["P", 0.625, 0.625, 0.3166], ["P", 0.875, 0.875, 0.3166], ["In", 0.0, 0.0, 0.2714], ["In", 0.25, 0.25, 0.2714], ["In", 0.0, 0.5, 0.2714], ["In", 0.25, 0.75, 0.2714], ["In", 0.5, 0.0, 0.2714], ["In", 0.75, 0.25, 0.2714], ["In", 0.5, 0.5, 0.2714], ["In", 0.75, 0.75, 0.2714], ["P", 0.125, 0.375, 0.2262], ["P", 0.375, 0.125, 0.2262], ["P", 0.125, 0.875, 0.2262], ["P", 0.375, 0.625, 0.2262], ["P", 0.625, 0.375, 0.2262], ["P", 0.875, 0.125, 0.2262], ["P", 0.625, 0.875, 0.2262], ["P", 0.875, 0.625, 0.2262], ["In", 0.0, 0.25, 0.1809], ["In", 0.25, 0.0, 0.1809], ["In", 0.0, 0.75, 0.1809], ["In", 0.25, 0.5, 0.1809], ["In", 0.5, 0.25, 0.1809], ["In", 0.75, 0.0, 0.1809], ["In", 0.5, 0.75, 0.1809], ["In", 0.75, 0.5, 0.1809], ["P", 0.125, 0.125, 0.1357], ["P", 0.375, 0.375, 0.1357], ["P", 0.125, 0.625, 0.1357], ["P", 0.375, 0.875, 0.1357], ["P", 0.625, 0.125, 0.1357], ["P", 0.875, 0.375, 0.1357], ["P", 0.625, 0.625, 0.1357], ["P", 0.875, 0.875, 0.1357], ["In", 0.9926, 0.0019, 0.0872], ["In", 0.2502, 0.2493, 0.0909], ["In", 0.9965, 0.4992, 0.0899], ["In", 0.2492, 0.7505, 0.0916], ["In", 0.504, 0.9987, 0.0906], ["In", 0.7559, 0.2443, 0.0878], ["In", 0.4984, 0.5044, 0.0917], ["In", 0.752, 0.7513, 0.0887], ["P", 0.115, 0.3635, 0.0469], ["P", 0.3832, 0.1294, 0.0453], ["P", 0.1079, 0.855, 0.0474], ["P", 0.389, 0.6414, 0.0469], ["P", 0.6331, 0.387, 0.045], ["P", 0.8728, 0.128, 0.034], ["P", 0.6274, 0.8797, 0.0442], ["P", 0.884, 0.6292, 0.0415], ["In", 0.0188, 0.2472, 0.9875], ["In", 0.2397, 0.9946, 0.0151], ["In", 0.0247, 0.7159, 0.9868], ["In", 0.2547, 0.5031, 0.0179], ["In", 0.489, 0.2841, 0.0044], ["In", 0.7558, 0.9805, 0.9891], ["In", 0.4923, 0.7803, 0.9925], ["In", 0.7299, 0.5353, 0.0003], ["O", 0.003, 0.3604, 0.5422], ["O", 0.8855, 0.414, 0.8692], ["O", 0.7681, 0.7798, 0.8886], ["Ga", 0.4126, 0.835, 0.8527], ["O", 0.2436, 0.8224, 0.5787], ["O", 0.1508, 0.5864, 0.9747], ["Ga", 0.0072, 0.7246, 0.6967], ["O", 0.7038, 0.5732, 0.7348], ["Ga", 0.8545, 0.8614, 0.5173], ["Ga", 0.1833, 0.7026, 0.6101], ["Ga", 0.4937, 0.2501, 0.7589], ["O", 0.1794, 0.652, 0.8127], ["Ga", 0.1215, 0.1816, 0.7103], ["O", 0.3454, 0.8883, 0.4817], ["O", 0.2397, 0.7233, 0.6635], ["O", 0.5502, 0.7411, 0.6287], ["Ga", 0.8047, 0.1083, 0.6063], ["O", 0.4923, 0.0836, 0.8859], ["Ga", 0.2387, 0.7734, 0.7843], ["O", 0.4712, 0.946, 0.5925], ["O", 0.6399, 0.6667, 0.973], ["Ga", 0.5335, 0.5982, 0.8298], ["Ga", 0.5102, 0.229, 0.8662], ["O", 0.0975, 0.1574, 0.5869], ["O", 0.0946, 0.6146, 0.5736], ["O", 0.7398, 0.6918, 0.5597], ["Ga", 0.2346, 0.8996, 0.5244], ["Ga", 0.8706, 0.1125, 0.6966], ["O", 0.6104, 0.8938, 0.9505], ["O", 0.7886, 0.2923, 0.7937], ["O", 0.9008, 0.0084, 0.7813], ["Ga", 0.1877, 0.1307, 0.5402], ["Ga", 0.31, 0.9452, 0.6063], ["O", 0.608, 0.3452, 0.7377], ["O", 0.6876, 0.0607, 0.5738], ["O", 0.9868, 0.4169, 0.9542], ["Ga", 0.1046, 0.2148, 0.9017], ["O", 0.2868, 0.9846, 0.7313], ["Ga", 0.381, 0.6095, 0.9002], ["O", 0.1759, 0.3121, 0.938], ["Ga", 0.3788, 0.0726, 0.695], ["O", 0.4494, 0.5543, 0.7009], ["Ga", 0.3413, 0.3447, 0.9323], ["O", 0.2669, 0.1798, 0.6867], ["Ga", 0.8484, 0.3295, 0.5327], ["Ga", 0.6941, 0.6633, 0.6143], ["O", 0.4957, 0.1144, 0.7315], ["O", 0.4598, 0.2544, 0.8138], ["Ga", 0.6182, 0.7323, 0.5247], ["O", 0.2666, 0.2426, 0.5148], ["Ga", 0.2338, 0.0089, 0.784], ["O", 0.7035, 0.8437, 0.5008], ["O", 0.8453, 0.7185, 0.7071], ["O", 0.1033, 0.0931, 0.7566], ["O", 0.6991, 0.9686, 0.8223], ["Ga", 0.1179, 0.4744, 0.5464], ["O", 0.2275, 0.4833, 0.6645], ["O", 0.0259, 0.6927, 0.7576], ["O", 0.4878, 0.5131, 0.7853], ["O", 0.2419, 0.6998, 0.8979], ["O", 0.1093, 0.8863, 0.7897], ["O", 0.7808, 0.796, 0.6331], ["Ga", 0.743, 0.976, 0.7696], ["O", 0.3432, 0.8879, 0.9813], ["Ga", 0.2759, 0.2677, 0.8326], ["Ga", 0.7879, 0.3067, 0.8493], ["O", 0.4145, 0.7124, 0.9404], ["O", 0.345, 0.3707, 0.989], ["O", 0.1318, 0.3358, 0.7096], ["O", 0.1525, 0.7795, 0.5006], ["O", 0.76, 0.1511, 0.659], ["Ga", 0.2917, 0.3407, 0.6913], ["O", 0.732, 0.057, 0.9203], ["O", 0.1802, 0.078, 0.9026], ["Ga", 0.7851, 0.5717, 0.5243], ["O", 0.2976, 0.484, 0.9144], ["Ga", 0.6999, 0.819, 0.8385], ["Ga", 0.0322, 0.2992, 0.5937], ["Ga", 0.9204, 0.8267, 0.6095], ["O", 0.262, 0.4128, 0.819], ["O", 0.9096, 0.2192, 0.7368], ["O", 0.7422, 0.4674, 0.9386], ["O", 0.6426, 0.9497, 0.6705], ["O", 0.5046, 0.1351, 0.6543], ["Ga", 0.7125, 0.7712, 0.9423], ["Ga", 0.5612, 0.502, 0.7331], ["Ga", 0.6109, 0.4239, 0.9123], ["O", 0.8353, 0.7782, 0.8005], ["O", 0.0166, 0.1334, 0.6716], ["O", 0.8657, 0.0166, 0.5132], ["Ga", 0.2824, 0.8116, 0.9362], ["O", 0.5702, 0.3814, 0.5158], ["O", 0.423, 0.4157, 0.5719], ["Ga", 0.4145, 0.3195, 0.5278], ["O", 0.3263, 0.884, 0.8087], ["O", 0.7208, 0.1088, 0.7361], ["Ga", 0.7953, 0.381, 0.6317], ["Ga", 0.0351, 0.4113, 0.8434], ["O", 0.8593, 0.2514, 0.5902], ["O", 0.3704, 0.3377, 0.7411], ["O", 0.3857, 0.928, 0.6646], ["O", 0.9674, 0.18, 0.9262], ["O", 0.87, 0.1688, 0.8486], ["Ga", 0.9199, 0.7976, 0.9051], ["O", 0.9199, 0.9929, 0.612], ["O", 0.6642, 0.6127, 0.4864], ["O", 0.3506, 0.2447, 0.8848], ["Ga", 0.0169, 0.9602, 0.7439], ["Ga", 0.4992, 0.2632, 0.6219], ["Ga", 0.2437, 0.8633, 0.6941], ["Ga", 0.7653, 0.307, 0.7376], ["Ga", 0.1342, 0.4724, 0.9356], ["O", 0.96, 0.9559, 0.9019], ["O", 0.4091, 0.6793, 0.8467], ["Ga", 0.7674, 0.8556, 0.6873], ["O", 0.8469, 0.8384, 0.9635], ["O", 0.5085, 0.325, 0.9373], ["O", 0.6925, 0.8501, 0.7401], ["O", 0.5608, 0.8565, 0.8679], ["Ga", 0.6012, 0.9782, 0.9017], ["O", 0.1082, 0.0784, 0.9821], ["O", 0.779, 0.5469, 0.6393], ["O", 0.1237, 0.5439, 0.4969], ["O", 0.3894, 0.349, 0.6467], ["Ga", 0.1012, 0.5612, 0.771], ["O", 0.4694, 0.2035, 0.5689], ["Ga", 0.7413, 0.7103, 0.7611], ["Ga", 0.3074, 0.6176, 0.6996], ["O", 0.3193, 0.6059, 0.6013], ["O", 0.768, 0.4475, 0.5577], ["Ga", 0.4585, 0.6604, 0.5887], ["O", 0.8835, 0.9575, 0.7036], ["O", 0.5689, 0.0504, 0.5064], ["Ga", 0.9888, 0.7798, 0.8035], ["O", 0.0279, 0.7491, 0.6384], ["O", 0.2772, 0.109, 0.825], ["Ga", 0.8928, 0.4961, 0.9201], ["Ga", 0.0727, 0.4436, 0.6739], ["Ga", 0.0633, 0.048, 0.6272], ["O", 0.1098, 0.274, 0.8502], ["O", 0.9908, 0.5588, 0.6967], ["O", 0.5308, 0.5293, 0.8822], ["O", 0.1812, 0.3869, 0.5867], ["O", 0.6409, 0.336, 0.6144], ["Ga", 0.3247, 0.0639, 0.8798], ["O", 0.2353, 0.5355, 0.7438], ["O", 0.9306, 0.6504, 0.9316], ["O", 0.8568, 0.4031, 0.4787], ["Ga", 0.8252, 0.5546, 0.6938], ["O", 0.0093, 0.4585, 0.7927], ["O", 0.0856, 0.8618, 0.7077], ["O", 0.6431, 0.6913, 0.8096], ["Ga", 0.6218, 0.0973, 0.6904], ["O", 0.0793, 0.516, 0.883], ["O", 0.6469, 0.3098, 0.8728], ["O", 0.974, 0.3852, 0.6355], ["O", 0.7577, 0.2226, 0.5064], ["O", 0.9551, 0.8068, 0.555], ["Ga", 0.0841, 0.9892, 0.9363], ["O", 0.9165, 0.6231, 0.5032], ["O", 0.2935, 0.0257, 0.5568], ["O", 0.8016, 0.3911, 0.6919], ["Ga", 0.5999, 0.427, 0.5685], ["Ga", 0.1292, 0.6574, 0.8663], ["O", 0.3848, 0.3861, 0.4757], ["O", 0.2993, 0.7519, 0.7345], ["Ga", 0.0467, 0.6894, 0.5259], ["Ga", 0.5276, 0.8884, 0.6412], ["O", 0.0082, 0.7531, 0.8588], ["O", 0.4741, 0.7249, 0.5383], ["O", 0.3359, 0.9126, 0.8933], ["Ga", 0.3117, 0.4499, 0.6112], ["O", 0.1257, 0.0209, 0.5056], ["O", 0.1199, 0.8392, 0.9464], ["Ga", 0.8922, 0.1627, 0.7906], ["Ga", 0.5257, 0.0617, 0.5619], ["O", 0.1886, 0.9716, 0.6418], ["Ga", 0.8696, 0.0837, 0.8967], ["Ga", 0.3406, 0.4602, 0.7757], ["O", 0.9122, 0.836, 0.4652], ["Ga", 0.7246, 0.0752, 0.5176], ["O", 0.5811, 0.5636, 0.5927]]}, "definitions": "The barrier for holes is the channel's valence edge less the insulator's, and that for electrons is the insulator's conduction edge less the channel's. By our own rule, the glass's valence edge passes over one filled level for every 20 anions, which in oxides usually puts it 0.2 to 0.7 eV under the highest, and with nitrogen can put it further. Its conduction edge passes over up to as many empty levels that are spread over fewer than ten atoms.", "run_times": ["r²SCAN and HSE06 on the channel's crystal in our DFT code (8 atoms): 28 s on 16 vCPUs (AMD EPYC).", "melt, quench and vibrations of the glass with PET-MAD, 6 runs (125 atoms): 2,142 to 2,286 s each on 4 vCPUs (AMD EPYC).", "r²SCAN relaxation of the glass in our DFT code, 6 runs (125 atoms): 135 to 645 s each on 16 vCPUs (AMD EPYC, Intel Xeon).", "levels of the glass in our DFT code, once with HSE06 and twice with dielectric-dependent PBE0, 6 runs (125 atoms): 434 to 827 s each on 16 vCPUs (AMD EPYC).", "melt and quench of the insulator on the channel with PET-MAD, 10 runs (270 atoms): 1,239 to 1,712 s each on 16 vCPUs (AMD EPYC).", "r²SCAN relaxation of the stack in our DFT code, 10 runs (270 atoms): 209 to 577 s each on 16 vCPUs (AMD EPYC, Intel Xeon)."]}